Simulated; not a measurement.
{"series": "Core levels of the products of the adsorption of HCOOH on hydroxylated amorphous oxides", "what_changes": "the oxide", "about": "These values are gathered from the members' own records, and the series may have further members that aren't given here. A pair of members is compared in the methods that have both. The methods disagree on it if two put it in opposite orders, each by more than any stated margin, and it's otherwise too close to tell if one is within that margin. Signs are counted likewise. A percentage is null where the mean size is within the margin. Agreement between methods doesn't show that they're right.", "quantities": [{"quantity": "O 1s binding energy from the clean face's vacuum level, in eV", "methods_and_checks": ["Plane-wave PAW DFT in VASP 6.6.1, as the difference of total energies with and without a core hole, corrected on a surface for the hole's periodic images. Each functional takes the same structure, which r²SCAN+rVV10 in our DFT code relaxed, mostly from a learned potential's proposal. Each element's binding energies are tied to one measured line, so the functionals' agreement on their size shows little, and it's their changes between members that test them. The runs have a frozen core, and on our test molecules r²SCAN's 2p shifts of Al, Si, P and S were on average 6 to 7% larger than all-electron PySCF's, by up to 0.6 eV, and some metals' were off by as large a share or more. A small shift whose initial- and final-state parts nearly cancel can be off by a larger one. A member with unlike atoms of an element gives the sort that its note names. Unless the quantity names an element, that atom can be of another element from one member to the next, as the one that binds comes first. Outside metals each face has its own zero, its vacuum level, so a change of binding energy between faces includes that of their potentials, and spectra wouldn't show it as it stands. Members can differ in their site and coverage, and their own records have the known errors."], "members": [{"member": "amorphous Al₂O₃ with 7.2 OH per nm²", "note": "1s of O in CHO2, bonded to C, and to Al of the surface", "r²SCAN": 537.77, "HSE06": 537.74, "PBEsol": 537.79}, {"member": "amorphous HfO₂ with 6.7 OH per nm²", "note": "1s of O in CHO2, bonded to C, and to Hf of the surface; its sort is unchecked against measurements", "r²SCAN": 536.32, "HSE06": 536.28, "PBEsol": 536.38}], "agreement": {"margin": 0.1, "all methods": {"on_each_member's_sign": {"agree": 2, "disagree": 0}, "on_each_pair's_order": {"agree": 1, "disagree": 0}}, "HSE06 against r²SCAN": {"on_each_member's_sign": {"agree": 2, "disagree": 0}, "on_each_pair's_order": {"agree": 1, "disagree": 0}, "mean_difference": -0.035, "mean_absolute_difference_as_percent_of_the_mean_size": 0.0, "mean_absolute_difference_in_changes_between_members_as_percent_of_their_mean_size": 0.7}, "PBEsol against r²SCAN": {"on_each_member's_sign": {"agree": 2, "disagree": 0}, "on_each_pair's_order": {"agree": 1, "disagree": 0}, "mean_difference": 0.04, "mean_absolute_difference_as_percent_of_the_mean_size": 0.0, "mean_absolute_difference_in_changes_between_members_as_percent_of_their_mean_size": 2.8}}}, {"quantity": "shift from free HCOOH's O bonded to C, in eV", "methods_and_checks": ["Plane-wave PAW DFT in VASP 6.6.1, as the difference of total energies with and without a core hole, corrected on a surface for the hole's periodic images. Each functional takes the same structure, which r²SCAN+rVV10 in our DFT code relaxed, mostly from a learned potential's proposal. Each element's binding energies are tied to one measured line, so the functionals' agreement on their size shows little, and it's their changes between members that test them. The runs have a frozen core, and on our test molecules r²SCAN's 2p shifts of Al, Si, P and S were on average 6 to 7% larger than all-electron PySCF's, by up to 0.6 eV, and some metals' were off by as large a share or more. A small shift whose initial- and final-state parts nearly cancel can be off by a larger one. A member with unlike atoms of an element gives the sort that its note names. Unless the quantity names an element, that atom can be of another element from one member to the next, as the one that binds comes first. Outside metals each face has its own zero, its vacuum level, so a change of binding energy between faces includes that of their potentials, and spectra wouldn't show it as it stands. Members can differ in their site and coverage, and their own records have the known errors."], "members": [{"member": "amorphous Al₂O₃ with 7.2 OH per nm²", "note": "1s of O in CHO2, bonded to C, and to Al of the surface; counted from free HCOOH's O bonded to C", "r²SCAN": -1.11, "HSE06": -1.13, "PBEsol": -1.18}, {"member": "amorphous HfO₂ with 6.7 OH per nm²", "note": "1s of O in CHO2, bonded to C, and to Hf of the surface; counted from free HCOOH's O bonded to C; its sort is unchecked against measurements", "r²SCAN": -2.56, "HSE06": -2.59, "PBEsol": -2.58}], "agreement": {"margin": 0.1, "all methods": {"on_each_member's_sign": {"agree": 2, "disagree": 0}, "on_each_pair's_order": {"agree": 1, "disagree": 0}}, "HSE06 against r²SCAN": {"on_each_member's_sign": {"agree": 2, "disagree": 0}, "on_each_pair's_order": {"agree": 1, "disagree": 0}, "mean_difference": -0.025, "mean_absolute_difference_as_percent_of_the_mean_size": 1.4, "mean_absolute_difference_in_changes_between_members_as_percent_of_their_mean_size": 0.7}, "PBEsol against r²SCAN": {"on_each_member's_sign": {"agree": 2, "disagree": 0}, "on_each_pair's_order": {"agree": 1, "disagree": 0}, "mean_difference": -0.045, "mean_absolute_difference_as_percent_of_the_mean_size": 2.5, "mean_absolute_difference_in_changes_between_members_as_percent_of_their_mean_size": 3.4}}}, {"quantity": "C 1s binding energy from the clean face's vacuum level, in eV", "methods_and_checks": ["Plane-wave PAW DFT in VASP 6.6.1, as the difference of total energies with and without a core hole, corrected on a surface for the hole's periodic images. Each functional takes the same structure, which r²SCAN+rVV10 in our DFT code relaxed, mostly from a learned potential's proposal. Each element's binding energies are tied to one measured line, so the functionals' agreement on their size shows little, and it's their changes between members that test them. The runs have a frozen core, and on our test molecules r²SCAN's 2p shifts of Al, Si, P and S were on average 6 to 7% larger than all-electron PySCF's, by up to 0.6 eV, and some metals' were off by as large a share or more. A small shift whose initial- and final-state parts nearly cancel can be off by a larger one. A member with unlike atoms of an element gives the sort that its note names. Unless the quantity names an element, that atom can be of another element from one member to the next, as the one that binds comes first. Outside metals each face has its own zero, its vacuum level, so a change of binding energy between faces includes that of their potentials, and spectra wouldn't show it as it stands. Members can differ in their site and coverage, and their own records have the known errors."], "members": [{"member": "amorphous Al₂O₃ with 7.2 OH per nm²", "note": "1s of C in CHO2, bonded to H and 2 O; its own record has a doubt. Its energy was slow to settle, probably as electrons drifted into a level that the hole pulls down, so every functional's value may include some or all of that transfer. Its values, but for PBEsol's, are from a second start, which stops sooner, with less transfer of electrons, and where a transfer is real the first may be the better.", "HSE06": 294.5, "PBEsol": 293.98}, {"member": "amorphous HfO₂ with 6.7 OH per nm²", "note": "1s of C in CHO2, bonded to H and 2 O; its own record has a doubt; its sort is unchecked against measurements. Its energy was slow to settle, probably as electrons drifted into a level that the hole pulls down, so every functional's value may include some or all of that transfer.", "r²SCAN": 292.93, "HSE06": 293.23, "PBEsol": 292.74}]}, {"quantity": "shift from free HCOOH's C bonded to H and 2 O, in eV", "methods_and_checks": ["Plane-wave PAW DFT in VASP 6.6.1, as the difference of total energies with and without a core hole, corrected on a surface for the hole's periodic images. Each functional takes the same structure, which r²SCAN+rVV10 in our DFT code relaxed, mostly from a learned potential's proposal. Each element's binding energies are tied to one measured line, so the functionals' agreement on their size shows little, and it's their changes between members that test them. The runs have a frozen core, and on our test molecules r²SCAN's 2p shifts of Al, Si, P and S were on average 6 to 7% larger than all-electron PySCF's, by up to 0.6 eV, and some metals' were off by as large a share or more. A small shift whose initial- and final-state parts nearly cancel can be off by a larger one. A member with unlike atoms of an element gives the sort that its note names. Unless the quantity names an element, that atom can be of another element from one member to the next, as the one that binds comes first. Outside metals each face has its own zero, its vacuum level, so a change of binding energy between faces includes that of their potentials, and spectra wouldn't show it as it stands. Members can differ in their site and coverage, and their own records have the known errors."], "members": [{"member": "amorphous Al₂O₃ with 7.2 OH per nm²", "note": "1s of C in CHO2, bonded to H and 2 O; counted from free HCOOH's C bonded to H and 2 O; its own record has a doubt. Its energy was slow to settle, probably as electrons drifted into a level that the hole pulls down, so every functional's value may include some or all of that transfer. Its values, but for PBEsol's, are from a second start, which stops sooner, with less transfer of electrons, and where a transfer is real the first may be the better.", "HSE06": -1.42, "PBEsol": -1.61}, {"member": "amorphous HfO₂ with 6.7 OH per nm²", "note": "1s of C in CHO2, bonded to H and 2 O; counted from free HCOOH's C bonded to H and 2 O; its own record has a doubt; its sort is unchecked against measurements. Its energy was slow to settle, probably as electrons drifted into a level that the hole pulls down, so every functional's value may include some or all of that transfer.", "r²SCAN": -2.79, "HSE06": -2.68, "PBEsol": -2.85}]}, {"quantity": "shift from the substrate's own line, of a surface atom that the species has changed, in eV", "methods_and_checks": ["Plane-wave PAW DFT in VASP 6.6.1, as the difference of total energies with and without a core hole, corrected on a surface for the hole's periodic images. Each functional takes the same structure, which r²SCAN+rVV10 in our DFT code relaxed, mostly from a learned potential's proposal. Each element's binding energies are tied to one measured line, so the functionals' agreement on their size shows little, and it's their changes between members that test them. The runs have a frozen core, and on our test molecules r²SCAN's 2p shifts of Al, Si, P and S were on average 6 to 7% larger than all-electron PySCF's, by up to 0.6 eV, and some metals' were off by as large a share or more. A small shift whose initial- and final-state parts nearly cancel can be off by a larger one. A member with unlike atoms of an element gives the sort that its note names. Unless the quantity names an element, that atom can be of another element from one member to the next, as the one that binds comes first. Outside metals each face has its own zero, its vacuum level, so a change of binding energy between faces includes that of their potentials, and spectra wouldn't show it as it stands. Members can differ in their site and coverage, and their own records have the known errors."], "members": [{"member": "amorphous Al₂O₃ with 7.2 OH per nm²", "note": "2p3/2 of surface Al bonded to 4 O, and to O of the species", "r²SCAN": 0.58, "HSE06": 0.6, "PBEsol": 0.56}, {"member": "amorphous HfO₂ with 6.7 OH per nm²", "note": "4f7/2 of surface Hf bonded to 6 O, and to O of the species; its sort is unchecked against measurements", "r²SCAN": 0.2, "HSE06": 0.21, "PBEsol": 0.19}], "agreement": {"margin": 0.1, "all methods": {"on_each_member's_sign": {"agree": 2, "disagree": 0}, "on_each_pair's_order": {"agree": 1, "disagree": 0}}, "HSE06 against r²SCAN": {"on_each_member's_sign": {"agree": 2, "disagree": 0}, "on_each_pair's_order": {"agree": 1, "disagree": 0}, "mean_difference": 0.015, "mean_absolute_difference_as_percent_of_the_mean_size": 3.8, "mean_absolute_difference_in_changes_between_members_as_percent_of_their_mean_size": 2.6}, "PBEsol against r²SCAN": {"on_each_member's_sign": {"agree": 2, "disagree": 0}, "on_each_pair's_order": {"agree": 1, "disagree": 0}, "mean_difference": -0.015, "mean_absolute_difference_as_percent_of_the_mean_size": 3.8, "mean_absolute_difference_in_changes_between_members_as_percent_of_their_mean_size": 2.6}}}]}